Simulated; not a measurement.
{"formula": "Ba2MgIn2", "space_group": "C2/m", "property": "Bader charges", "method": {"name": "r²SCAN, with Bader's analysis of the density", "program": "our DFT code", "known_error": "In our tests on over 100 crystals, our DFT code's and VASP's mean charges of an element differed by 0.01 e in the median, and by about 0.3 e at most, in perchlorates, where our DFT code's match a calculation with all the electrons."}, "notes": ["Sites are numbered by element in the order of the structure's list, and are given only where an element's atoms differ by 0.05 e or more.", "A Bader charge is not an oxidation state: in a salt it's usually smaller, and in an alloy it also counts how the atoms share the space.", "Our own script averages the atoms' charges, and gives any maximum of the density on a bond between two like atoms of a non-metal or metalloid to those atoms.", "Electrons between the atoms, as in an electride, count as an atom's unless the density has a maximum there."], "values": {"mean_charges_e": {"Ba": 1.12, "Mg": 1.04, "In": -1.64}, "charges_of_unlike_sites_e": {"In1": -1.71, "In2": -1.57}, "mean_basin_volumes_Å3": {"Ba": 33.7, "Mg": 14.3, "In": 50.6}}, "structure": {"cell": {"a": 12.191, "b": 5.38, "c": 12.513, "beta": 116.91}, "sites": [["Ba", "4i", 0.0876, 0, 0.3865], ["Ba", "4i", 0.3155, 0, 0.8292], ["Mg", "4i", 0.3604, 0, 0.1383], ["In", "4i", 0.0798, 0, 0.941], ["In", "4i", 0.3876, 0, 0.3902]], "relaxed_in": "r²SCAN", "starting_structure": "a calculated one from the Alexandria database"}, "ground_state": {"method": "r²SCAN", "program": "our DFT code", "energy_above_hull_meV_per_atom": 35, "magnetic_order": "none"}, "run_times": {"this_property": ["Our DFT code, r²SCAN single point with Bader charges (10 atoms, 288 k-points): 19 s on 16 vCPUs (AMD EPYC)."]}}